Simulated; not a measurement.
{"formula": "MnV3(PO4)4", "space_group": "Pm", "property": "refractive index and optical absorption", "method": {"name": "r²SCAN+U by independent particles, moved to HSE06's gap, without excitons, local fields, phonons or spin–orbit coupling", "program": "dft", "known_error": "We have no test on magnets, and in our tests on 54 other crystals with direct gaps over 1.2 eV, it missed the refractive index measured below the gap by 3% on average."}, "notes": ["HSE06 can hold up moments and open a false gap in a compound that is really a metal, as many with one d electron or a mixed valence are.", "The onsets share the error of HSE06's gap. In our tests on 44 magnetic insulators of 3d metals, HSE06 missed the measured gap, mostly an edge of absorption, by 0.7 eV on average, and was usually too wide.", "Coordinates of k are in the reciprocal axes of the conventional cell.", "The remaining notes are on the crystal's structure and ground state.", "In our tests on oxides, the gap in r²SCAN with a U missed measured ones by 0.5 eV on average, and was about as often too wide as too narrow.", "r²SCAN+U can choose the wrong magnetic order, or give one to a crystal that really has none."], "caution": "Some of these results are doubtful; see the notes after them.", "structure": {"cell": {"a": 4.837, "b": 5.797, "c": 9.898, "beta": 90.77}, "sites": [["Mn", "1a", 0.0215, 0, -0.0006], ["V", "1a", 0.4383, 0, 0.5063], ["V", "1b", 0.5278, 0.5, 0.0552], ["V", "1b", 0.9392, 0.5, 0.5426], ["P", "1a", 0.5453, 0, 0.1873], ["P", "1a", 0.8716, 0, 0.6788], ["P", "1b", 0.0928, 0.5, 0.8735], ["P", "1b", 0.3668, 0.5, 0.3675], ["O", "1a", 0.178, 0, 0.6502], ["O", "1a", 0.2375, 0, 0.1711], ["O", "1a", 0.6307, 0, 0.3347], ["O", "1a", 0.811, 0, 0.8265], ["O", "1b", 0.1189, 0.5, 0.7213], ["O", "1b", 0.3002, 0.5, 0.2166], ["O", "1b", 0.6751, 0.5, 0.3937], ["O", "1b", 0.7877, 0.5, 0.9091], ["O", "2c", 0.2548, 0.2996, 0.9445], ["O", "2c", 0.2206, 0.2949, 0.4413], ["O", "2c", 0.6835, 0.211, 0.1122], ["O", "2c", 0.7229, 0.2058, 0.6031]], "relaxed_in": "r²SCAN+U (U = 1.7 eV on Mn and 1 eV on V)", "starting_structure": "a calculated one from the Materials Project"}, "values": {"refractive_index_at_long_wavelengths": 2.3, "electronic_permittivity": 5.28, "refractive_index_at_589_nm": 1.74, "refractive_index_at_589_nm_by_polarisation": {"along b": 1.42, "at 8° from c": 1.72, "nearly perpendicular to the bc plane": 2.03}, "birefringence_at_long_wavelengths": 0.359, "birefringence_at_589_nm": 0.614, "abbe_number": null, "onset_of_direct_absorption_at_1_per_μm_eV": 1.08, "onset_above_band_gap_eV": 0.15, "onset_of_direct_absorption_at_10_per_μm_eV": 1.11, "direct_absorption_at_589_nm_per_μm": 2.8, "efficiency_of_an_ideal_solar_cell_0.5_μm_thick_by_direct_absorption_percent": 25.9}, "ground_state": {"method": "r²SCAN+U", "program": "dft", "energy_above_hull_meV_per_atom": 44, "magnetic_order": "ferromagnetic"}, "notes_on_the_results": {"notes": ["Every transition is moved up by 0.80 eV, which makes the least direct gap 1.08 eV, as in HSE06. The band gap in HSE06 is 0.93 eV, and without phonons nothing is absorbed between the two.", "The transition across r²SCAN+U's least direct gap, at the zone-boundary point k = (0, 0.5, 0.5), is weak: its Kane energy 2|p|²/m is 0.03 eV, as a mean over polarisations. No transition at that point up to 3.0 eV higher has a mean Kane energy of 1 eV. But absorption is strong just above that gap, so the transition across the least direct gap doesn't describe the edge.", "Up to 8 eV, the mean ε₂, smoothed by 0.1 eV, has peaks of 7.4 at 1.2 eV, 1.1 at 2.9 eV and 1.5 at 5.1 eV.", "Light of 589 nm lies above the direct gap, so the index there is the real part of a complex one, which we haven't tested and which can change fast with the wavelength. The mean index rises by 0.4442 from 656 to 486 nm, for an Abbe number of 1.7, which doesn't count, since the crystal absorbs at or near those wavelengths.", "Sunlight (AM1.5G) offers 51.8 mA/cm² above the band gap of 0.93 eV, of which a film 500 nm thick on a mirror, with no reflection at its front, absorbs 44.0 by direct transitions. With only the radiative loss of a perfect absorber with that gap, a film's efficiency would be 25.9%. That is as uncertain as the absorption near the edge.", "The shift exceeds the gap that it corrects, so the strength of the absorption near the edge is uncertain. Where that absorption is strong, the index is uncertain too, even at long wavelengths. In a magnet one shift for all transitions is crude, and those within an ion's own shell, which colour many such crystals, are missing."]}, "run_times": {"this_property": ["HSE06 single point with band energies, 2 runs (24 atoms, 30 k-points, bands at 7 k-points, spin-polarised): 96 s to 1.7 min each on 16 vCPUs (AMD EPYC).", "PBEsol+U single point, 2 runs (24 atoms, 12 k-points, spin-polarised): 16 to 26 s each on 4 vCPUs (AMD EPYC).", "PBEsol+U search for the lowest filling of the orbitals (24 atoms, 12 k-points, spin-polarised, light settings): 2.1 min on 4 vCPUs (AMD EPYC).", "r²SCAN+U single point with independent-particle optics (24 atoms, 144 k-points, 72-point k-mesh for the optics, 174 bands, k·p interpolation between the k-points, spin-polarised): 1.9 min on 16 vCPUs (AMD EPYC).", "r²SCAN+U single point with independent-particle optics (24 atoms, 144 k-points, 1 k-point for the optics, 48 empty bands, spin-polarised): 2.2 min on 16 vCPUs (AMD EPYC).", "Together these used 2.2 vCPU-hours."]}}